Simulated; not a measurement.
{"formula": "CaY3Au4", "space_group": "R-3m", "property": "relaxed structure and formation energy", "method": {"name": "r²SCAN", "program": "our DFT code", "known_error": "On alloys and other crystals with few anions or none in our tests, it missed measured formation enthalpies by 0.05 eV per atom and volumes by 1.5% on average. Its competing phases and elements may have used any of our builds. Put on one zero, their energies agreed within 0.13 meV per atom in nine of ten, but about one magnetic run in fifty ended in another state."}, "notes": ["A learned potential took the relaxation's first steps, and DFT finished it. No distortion of lower symmetry was looked for, except any that an order of spins or orbitals brings, so the crystal may be unstable against one.", "The values with spin–orbit coupling rest on a further run, with no atom moved. All the others leave it out. In our tests on six compounds, our DFT code and VASP differed by 0.01 eV per atom on average in the coupling's effect on the formation energy.", "The hull is built from a list of measured and predicted phases of these elements, in the same method. Most of those were relaxed by a learned potential and then loosely by DFT, which in a few left the potential's cell as it was.", "In our tests the cohesive energies of 22 transition metals missed by 0.4 eV per atom on average, and a compound carries its elements' errors in proportion.", "The states at the Fermi level are averaged over about 0.1 eV.", "A label such as Y1 counts that element's sites, in the structure's order.", "The formation energy is relative to fcc Ca, hcp Y (ferromagnetic in r²SCAN, unlike the real metal; the moments lower that metal by about 40 meV per Y atom) and fcc Au.", "Our list of phases has no other structure of this formula, so none was compared."], "structure": {"cell": {"a": 5.067, "c": 24.91}, "sites": [["Ca", "3a", 0, 0, 0], ["Y", "3b", 0, 0, 0.5], ["Y", "6c", 0, 0, 0.2523], ["Au", "6c", 0, 0, 0.1302], ["Au", "6c", 0, 0, 0.3785]], "relaxed_in": "r²SCAN", "before_relaxation": {"source": "a calculated one from the Alexandria database", "space_group": "R-3m", "cell": {"a": 5.093, "c": 25.145}, "sites": [["Ca", "3a", 0, 0, 0], ["Y", "3b", 0, 0, 0.5], ["Y", "6c", 0, 0, 0.2518], ["Au", "6c", 0, 0, 0.1298], ["Au", "6c", 0, 0, 0.3784]]}}, "values": {"formation_energy_eV_per_atom": -0.896, "energy_above_hull_meV_per_atom": 35, "cohesive_energy_eV_per_atom": 4.41, "band_gap_eV": 0.0, "states_at_fermi_level_per_eV_per_atom": 0.53, "unenhanced_sommerfeld_coefficient_mJ_per_K2_per_mol_of_atoms": 1.25, "density_g_per_cm3": 9.84, "volume_Å3_per_atom": 23.08, "magnetic_order": "none", "formation_energy_with_spin_orbit_eV_per_atom": -0.921, "band_gap_with_spin_orbit_eV": 0.0, "states_at_fermi_level_with_spin_orbit_per_eV_per_atom": 0.46, "dimensions_of_bonding": 3, "is_polar": false, "nearest_neighbours_Å": {"Y–Au": 3.03, "Ca–Au": 3.13}, "neighbours": {"Ca": "8 Au (6 at 3.13 and 2 at 3.24 Å) and 6 Y at 3.55 Å", "Y1": "8 Au (2 at 3.03 and 6 at 3.06 Å) and 6 Y at 3.62 Å", "Y2": "8 Au at 3.04 to 3.17 Å, 3 Ca at 3.55 Å and 3 Y at 3.62 Å", "Au1": "7 Y (1 at 3.04, 3 at 3.06 and 3 at 3.17 Å), 1 Ca at 3.24 Å and 6 Au (3 at 3.44 and 3 at 3.61 Å)", "Au2": "5 Y (1 at 3.03, 3 at 3.06 and 1 at 3.14 Å), 3 Ca at 3.13 Å and 6 Au (3 at 3.61 and 3 at 3.69 Å)"}, "lowest_mixture_of_other_formulas": [{"formula": "YAu", "space_group": "Cmcm", "share_of_atoms": 0.75, "formation_energy_eV_per_atom": -0.957, "structure_is_from": "the Materials Project"}, {"formula": "CaAu", "space_group": "P2_1/m", "share_of_atoms": 0.25, "formation_energy_eV_per_atom": -0.853, "structure_is_by_analogy": true}], "energy_above_that_mixture_meV_per_atom": 35}, "notes_on_the_results": {"notes": ["No lower state came from starting with parallel or opposed spins."]}, "run_times": {"relaxation_and_ground_state": ["The learned potential PET-MAD, first guess at the structure, which DFT may not use (8 atoms): 14 s on 4 vCPUs (AMD EPYC).", "Our DFT code, r²SCAN single point, 10 runs: from 8 s (8 atoms, 196 k-points, light settings) to 33 s (16 atoms, 98 k-points, spin-polarised, light settings) on 4 vCPUs (AMD EPYC), summing to 2.8 min.", "Our DFT code, r²SCAN single point, 2 runs (16 atoms, 128 k-points, spin-polarised, light settings): 17 to 22 s each on 16 vCPUs (AMD EPYC).", "Our DFT code, r²SCAN relaxation, 2 runs (8 atoms, 5 steps): 10 s (242 k-points) and 11 s (500 k-points) on 16 vCPUs (AMD EPYC).", "Our DFT code, r²SCAN single point with band energies (8 atoms, 256 k-points, bands at 150 k-points): 12 s on 16 vCPUs (AMD EPYC).", "Our DFT code, r²SCAN single point with density of states (8 atoms, 108 k-points, 864-point k-mesh for the density of states): 19 s on 4 vCPUs (AMD EPYC).", "Our DFT code, r²SCAN+SOC single point with density of states (8 atoms, 108 k-points, 864-point k-mesh for the density of states): 17 s on 16 vCPUs (AMD EPYC).", "Together these used 37 vCPU-minutes."]}}